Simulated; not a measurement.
{"property": "how strain changes a hop's barrier", "host": "polar Hf0.5Zr0.5O2 with its cations ordered", "formula": "HfZrO4", "defect": "an interstitial Ag", "symbol": "Ag_i", "method": "Plane-wave PAW DFT, in a supercell of 144 sites with one k-point away from Γ, Gaussian smearing of 0.01 eV and no symmetry, at 0 K and without vibrations, dispersion or spin–orbit coupling. The starts are the lowest form and the highest saddle of the lowest path for long-range travel that a search with elastic bands had found in r²SCAN, without strain and with an older build. r²SCAN relaxed the atoms to 0.005 eV/Å without strain, and to 0.01 at each strain of the series. The saddle, to twice those forces, came from a minimum-mode search that tested its curvature and order once but not its ends, and was mostly followed by relaxations across that mode and our own Newton steps along it. HSE06 and PBEsol each moved the atoms again, without strain. Each method has its own lattice and elastic constants, and its cutoff's middle is 570 eV in r²SCAN, 510 eV in HSE06 and 510 eV in PBEsol. Each relaxed cell was searched for lower electronic states. A strained one starts from the unstrained structure and magnetic order, so another form may come lower under strain. Dipoles come from the stress less the perfect supercell's, averaged over the defect's own symmetry. Charged formation energies have Kumagai and Oba's correction, with r²SCAN's static permittivity and its slope in the strain. Their dipoles take the band edge's own slope, in place of the program's estimated offset. A barrier is a plain difference of energies.", "known_error": "This kind missed its check against measurements. The main methods missed five measured migration volumes, all small, by 93% of their mean size on average. Only one was in a host with a gap, germanium, where r²SCAN has the right sign but over twice the size. No saddle's anisotropy was checked. A migration volume can depend on the supercell's size, mostly in oxides and Ge. In r²SCAN a larger supercell changed 13 of 77 migration volumes by over 10% and 0.5 Å³, with a median of 19% among those. Ten of them were among the 32 in oxides, and two among the five in Ge.", "definitions": "Strain and stress are positive in tension. The conventional cell's a lies along x and its b in the plane of x and y, and tensors are listed as xx, yy, zz, yz, xz and xy. The elastic dipole is minus the formation energy's slope in the strain, with the atoms' chemical potentials fixed. The relaxation volume is that energy's slope in the pressure, where 1 Å³ is 6.24 meV/GPa. It's the crystal's change of volume at a fixed number of sites. An atom's listed neighbours are only its nearest, and may leave out bonds that are over about a tenth longer. A charged defect's values depend on where its electrons go, and have the Fermi level tied to the valence band's top unless they name the conduction band. Where a strain splits either edge, dipoles and slopes take its mean. The barrier is the saddle's energy over the lowest form's, which needn't lie beside it, and leaves out the defect's formation. The migration dipole is the saddle's less the mean over the lowest form's orientations, and a positive migration volume means that pressure raises the barrier. Under biaxial strain the crystal is a film on the named plane with a free face, and under uniaxial stress a bar along the named direction with free sides, both by linear elasticity.", "notes": ["Another saddle on the path lay within 0.15 eV of this one, and could become the highest under strain.", "Another form lay within 0.15 eV of the lowest, and could fall below it under strain.", "Another path's top lay within 0.15 eV of this saddle, and could come lower under strain.", "This charge needn't be the stable one at a given Fermi level.", "Without strain, one such path runs only along one line, or any equivalent one, and the search found none as low that spreads further.", "At a biaxial strain of -2% in r²SCAN, the lowest form may have changed its form, as an atom moved 0.34 Å.", "At a biaxial strain of -2% in r²SCAN, the saddle may have changed its form, as an atom moved 0.36 Å."], "host_crystal": {"space_group": "Pc", "a_b_c_Å": {"r²SCAN": [5.265, 5.051, 5.078], "HSE06": [5.256, 5.046, 5.072], "PBEsol": [5.242, 5.034, 5.056]}, "β_in_r²SCAN_degrees": 90.2, "volume_per_atom_Å3": {"r²SCAN": 11.25, "HSE06": 11.21, "PBEsol": 11.12}, "bulk_modulus_GPa": {"r²SCAN": 214, "HSE06": 215, "PBEsol": 215}, "elastic_constants_in_r²SCAN_GPa": {"C11": 374, "C12": 143, "C13": 108, "C15": -1, "C22": 404, "C23": 130, "C25": 3, "C33": 395, "C35": 2, "C44": 92, "C46": -2, "C55": 89, "C66": 130}, "band_gap_eV": {"r²SCAN": 4.47, "HSE06": 5.63, "PBEsol": 3.93}, "gap_under_pressure_meV_per_GPa": {"r²SCAN": 13.0, "HSE06": 10.9, "PBEsol": 14.0}}, "lowest_form": {"charge": 1, "net_spin_μB": 0, "structure_in_r²SCAN": {"point_group_within_0.1_Å": "1", "in_words": "One Ag lies between the sites, with 5 O at 2.09 to 2.41 Å, 1 Hf at 2.55 Å, 2 Zr at 2.63 to 2.66 Å and 2 Zr at 2.88 to 3.00 Å. The host's other largest moves are O by 0.42 Å, O by 0.39 Å, Hf by 0.37 Å and Zr by 0.31 Å.", "nearest_atoms_Å": ["Ag 0.00 0.00 0.00", "O 1.27 -0.84 -1.44", "O -1.23 1.60 0.74", "O -0.26 -1.31 1.76", "O -1.54 -1.34 -1.14", "O -0.81 1.41 -1.77", "Hf 0.73 0.40 2.41", "Zr 0.30 -2.55 -0.57", "Zr -2.58 0.44 -0.48", "Zr 0.22 2.85 -0.40", "Zr 2.94 0.41 -0.43"]}, "Bader_charges_and_volumes_in_r²SCAN": "Ag +0.53 e and 12.7 Å³; the perfect host's Hf +2.73 e and 9.8 Å³; the perfect host's O -1.36 e and 12.0 Å³; the perfect host's Zr +2.70 e and 9.9 Å³", "elastic_dipole_eV": {"r²SCAN": [25.7, 20.5, 23.0, 2.0, 4.0, -1.1], "HSE06": [26.2, 21.9, 22.9, 0.4, 3.9, -1.3], "PBEsol": [23.8, 19.0, 21.4, 2.4, 3.6, -1.0]}, "relaxation_volume_Å3": {"r²SCAN": 17.4, "HSE06": 17.7, "PBEsol": 16.0}, "relaxation_volume_with_the_Fermi_level_at_the_conduction_band_Å3": {"r²SCAN": 19.4, "HSE06": 19.4, "PBEsol": 18.2}}, "saddle": {"charge": 1, "net_spin_μB": 0, "structure_in_r²SCAN": {"point_group_within_0.1_Å": "1", "in_words": "One Ag lies between the sites, with 2 O at 1.99 to 2.00 Å, 1 O at 2.21 Å, 1 Zr at 2.43 Å, 1 Hf at 2.51 Å and 1 Zr at 2.86 Å. One O has 1 Ag at 2.00 Å, 1 Zr at 2.05 Å and 2 Hf at 2.11 to 2.22 Å, and lies 0.68 Å from a site of O, which in the perfect crystal has 4 neighbours at a mean 2.19 Å. The host's other largest moves are O by 0.58 Å, Zr by 0.58 Å and Hf by 0.37 Å.", "nearest_atoms_Å": ["O 0.25 -0.94 -0.26", "Ag -0.25 0.94 0.26", "O -1.20 2.54 0.95", "Zr 0.90 -1.97 1.39", "Hf -1.40 -1.87 -1.21", "O 1.83 1.65 0.47", "Hf 1.49 0.43 -1.49", "Zr -2.22 0.60 1.63", "Zr 0.92 3.31 1.33"]}, "Bader_charges_and_volumes_in_r²SCAN": "Ag +0.51 e and 14.1 Å³; O -1.25 e and 10.0 Å³", "elastic_dipole_eV": {"r²SCAN": [35.9, 24.2, 21.9, 3.3, -10.8, -0.1], "HSE06": [36.5, 24.3, 22.5, 3.2, -11.3, -0.2], "PBEsol": [33.2, 21.6, 20.3, 3.2, -9.1, 0.0]}, "relaxation_volume_Å3": {"r²SCAN": 20.8, "HSE06": 21.2, "PBEsol": 18.7}, "relaxation_volume_with_the_Fermi_level_at_the_conduction_band_Å3": {"r²SCAN": 22.8, "HSE06": 23.0, "PBEsol": 20.9}}, "hop": {"largest_moves_between_its_ends": "Ag by (1.9, 0.1, 2.7) Å", "barrier_eV": {"r²SCAN": 1.26, "HSE06": 1.28, "PBEsol": 1.2}, "migration_dipole_eV": {"r²SCAN": [10.2, 3.7, -1.1, 3.3, -14.7, -0.1], "HSE06": [10.3, 2.3, -0.3, 3.2, -15.2, -0.2], "PBEsol": [9.5, 2.6, -1.1, 3.2, -12.7, 0.0]}, "migration_volume_Å3": {"r²SCAN": 3.4, "HSE06": 3.5, "PBEsol": 2.7}, "slopes_of_the_barrier": {"meV_per_%_of_biaxial_strain": {"(0 0 1)": {"r²SCAN": -145, "HSE06": -131, "PBEsol": -126}}, "meV_per_%_of_strain_under_uniaxial_stress": {"[1 0 0]": {"r²SCAN": -88, "HSE06": -95, "PBEsol": -85}}}, "classical_rates_with_an_assumed_prefactor_of_1e13_per_s": {"at_400_°C": {"log10_of_hops_per_s": {"r²SCAN": 3.6, "HSE06": 3.4, "PBEsol": 4.0}, "factor_at_1_GPa_of_pressure": {"r²SCAN": 0.69, "HSE06": 0.68, "PBEsol": 0.75}, "range_of_the_methods_in_decades": 0.6}}}, "agreement_of_the_methods": "Each of the defect's volumes and slopes has 3 methods. Of the 7 that aren't close to zero, they agree on every sign, and their range is a median 11% of the largest size.", "series_in_r²SCAN": {"hydrostatic_pressure": {"volume_change_%": [-1.5, 0.0, 1.5], "pressure_GPa": [3.35, 0.0, -3.07], "lowest_form": {"mean_distance_from_Ag_to_its_4_nearest_O_Å": [2.186, 2.198, 2.213]}, "saddle": {"mean_distance_from_Ag_to_its_3_nearest_O_Å": [2.055, 2.069, 2.084]}, "barrier_eV": [1.33, 1.261, 1.193]}, "biaxial_strain_on_(0 0 1)": {"strain_%": [-2.0, -1.0, 0.0, 1.0, 2.0], "stress_GPa": [-10.07, -4.84, 0.0, 4.34, 8.03], "volume_change_per_unit_strain": 1.4, "lowest_form": {"mean_distance_from_Ag_to_its_4_nearest_O_Å": [2.17, 2.18, 2.198, 2.215, 2.227]}, "saddle": {"mean_distance_from_Ag_to_its_3_nearest_O_Å": [2.036, 2.049, 2.069, 2.09, 2.11]}, "barrier_eV": [1.597, 1.42, 1.261, 1.129, 1.028]}, "uniaxial_stress_along_[1 0 0]": {"strain_%": [-1.0, 0.0, 1.0], "stress_GPa": [-3.23, 0.0, 3.01], "volume_change_per_unit_strain": 0.53, "lowest_form": {"mean_distance_from_Ag_to_its_4_nearest_O_Å": [2.198, 2.198, 2.199]}, "saddle": {"mean_distance_from_Ag_to_its_3_nearest_O_Å": [2.061, 2.069, 2.078]}, "barrier_eV": [1.35, 1.261, 1.173]}}, "run_times": ["r²SCAN relaxation and search for lower states of the perfect supercell, in the DFT code (144 atoms): 185 s on 8 vCPUs (AMD EPYC).", "r²SCAN relaxation and search for lower states, in the DFT code (145 atoms): 285 s on 8 vCPUs (AMD EPYC).", "r²SCAN relaxations and searches for lower states under strain of the perfect supercell, in the DFT code, 3 runs (144 atoms): 378 to 863 s each on 8 vCPUs (AMD EPYC).", "r²SCAN relaxations and searches for lower states under strain, in the DFT code (145 atoms): 3,269 s on 8 vCPUs (Intel Xeon).", "r²SCAN saddle search and search for lower states, in the DFT code (145 atoms): 1,476 s on 8 vCPUs (AMD EPYC).", "r²SCAN saddle searches and searches for lower states under strain, in the DFT code (145 atoms): 6,594 s on 8 vCPUs (Intel Xeon).", "HSE06 relaxation and search for lower states of the perfect supercell, in the DFT code (144 atoms): 38 s on one H100.", "HSE06 relaxation and search for lower states, in the DFT code (145 atoms): 38 s on one H200.", "HSE06 saddle search and search for lower states, in the DFT code (145 atoms): 44 s on one H200.", "PBEsol relaxation and search for lower states of the perfect supercell, in the DFT code (144 atoms): 92 s on 8 vCPUs (AMD EPYC).", "PBEsol relaxation and search for lower states, in the DFT code (145 atoms): 249 s on 8 vCPUs (Intel Xeon).", "PBEsol saddle search and search for lower states, in the DFT code (145 atoms): 519 s on 8 vCPUs (Intel Xeon)."]}